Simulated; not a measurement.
{"formula": "HfZr2Ga", "space_group": "P4/mmm", "property": "relaxed structure and formation energy", "method": {"name": "r²SCAN", "program": "dft", "known_error": "On alloys and other crystals with few anions or none in our tests, it missed measured formation enthalpies by 0.05 eV per atom and volumes by 1.5% on average. Its competing phases and elements may have used any of our builds. Put on one zero, their energies agreed within 0.13 meV per atom in nine of ten, but about one magnetic run in fifty ended in another state."}, "notes": ["A learned potential took the relaxation's first steps, and DFT finished it. No distortion of lower symmetry was looked for, except any that an order of spins or orbitals brings, so the crystal may be unstable against one.", "The values with spin–orbit coupling rest on a further run, with no atom moved. All the others leave it out.", "The hull is built from a list of measured and predicted phases of these elements, in the same method. Most of those were relaxed by a learned potential and then loosely by DFT, which in a few left the potential's cell as it was.", "In our tests the cohesive energies of 22 transition metals missed by 0.4 eV per atom on average, and a compound carries its elements' errors in proportion.", "The states at the Fermi level are averaged over about 0.1 eV.", "The formation energy is relative to hcp Hf, ω-Zr (lower in r²SCAN than its usual form) and α-Ga.", "Our list of phases has no other structure of this formula, so none was compared."], "values": {"formation_energy_eV_per_atom": -0.314, "energy_above_hull_meV_per_atom": 83, "cohesive_energy_eV_per_atom": 5.46, "band_gap_eV": 0.0, "states_at_fermi_level_per_eV_per_atom": 0.7, "unenhanced_sommerfeld_coefficient_mJ_per_K2_per_mol_of_atoms": 1.64, "density_g_per_cm3": 8.82, "volume_Å3_per_atom": 20.26, "magnetic_order": "none", "formation_energy_with_spin_orbit_eV_per_atom": -0.314, "band_gap_with_spin_orbit_eV": 0.0, "states_at_fermi_level_with_spin_orbit_per_eV_per_atom": 0.72, "dimensions_of_bonding": 3, "is_polar": false, "nearest_neighbours_Å": {"Hf–Zr": 3.06, "Zr–Ga": 3.06}, "neighbours": {"Hf": "8 Zr at 3.06 Å and 4 Ga at 3.06 Å [cuboctahedron]", "Zr": "4 Hf at 3.06 Å, 4 Ga at 3.06 Å and 4 Zr at 3.06 Å [cuboctahedron]", "Ga": "8 Zr at 3.06 Å and 4 Hf at 3.06 Å [cuboctahedron]"}, "lowest_mixture_of_other_formulas": [{"formula": "Zr2Ga", "space_group": "I4/mcm", "share_of_atoms": 0.75, "formation_energy_eV_per_atom": -0.53, "structure_is_from": "the Materials Project"}, {"formula": "Hf", "share_of_atoms": 0.25}], "energy_above_that_mixture_meV_per_atom": 83}, "structure": {"cell": {"a": 4.331, "c": 4.321}, "sites": [["Hf", "1a", 0, 0, 0], ["Zr", "2e", 0, 0.5, 0.5], ["Ga", "1c", 0.5, 0.5, 0]], "relaxed_in": "r²SCAN", "before_relaxation": {"source": "a calculated one from the Alexandria database", "space_group": "P4/mmm", "cell": {"a": 4.354, "c": 4.331}, "sites": [["Hf", "1a", 0, 0, 0], ["Zr", "2e", 0, 0.5, 0.5], ["Ga", "1c", 0.5, 0.5, 0]]}}, "notes_on_the_results": {"notes": ["No lower state came from starting with parallel or opposed spins."]}, "run_times": {"relaxation_and_ground_state": ["The learned potential PET-MAD, first guess at the structure, which DFT may not use (4 atoms): 17 s on 4 vCPUs (AMD EPYC).", "r²SCAN single point, 16 runs: from 5 s (4 atoms, 392 k-points, light settings) to 18 s (8 atoms, 192 k-points, spin-polarised, light settings) on 4 vCPUs (AMD EPYC), summing to 2.7 min.", "r²SCAN relaxation (4 atoms, 432 k-points, 5 steps): 9 s on 4 vCPUs (AMD EPYC).", "r²SCAN relaxation (4 atoms, 2,592 k-points, 4 steps): 9 s on 16 vCPUs (AMD EPYC).", "r²SCAN single point with band energies (4 atoms, 588 k-points, bands at 249 k-points): 12 s on 4 vCPUs (AMD EPYC).", "r²SCAN single point with density of states (4 atoms, 13×13×13 k-mesh): 15 s on 4 vCPUs (AMD EPYC).", "r²SCAN+SOC single point with density of states (4 atoms, 13×13×13 k-mesh): 17 s on 16 vCPUs (AMD EPYC).", "Together these used 21 vCPU-minutes."]}}